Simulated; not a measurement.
{"formula": "NdPt2", "space_group": "Fd-3m", "property": "relaxed structure and ground state", "method": {"name": "vdW-DF2", "program": "VASP 6.6.1", "in_general": "The crystal is relaxed with density functional theory in VASP, a plane-wave PAW code, using vdW-DF2, a nonlocal van der Waals functional, with spin. DFT starts from a learned potential's guess (PET-MAD or PET-OMat) where that lies near the starting structure, and from the starting structure too where the guess goes far. A few collinear magnetic orders are tried wherever a moment survives, and the relaxation keeps the starting symmetry unless such an order lowers it. All this is at 0 K, for perfectly ordered crystals, without zero-point energy, spin–orbit coupling or a Hubbard U. VASP gives the energies, forces and stresses, and our own optimiser moves the atoms and the cell, with the stress corrected for the finite cutoff.", "caveats": ["Holding 4f in the core can leave false steps in formation energy against La and Lu, which keep it in the valence. We haven't measured them in vdW-DF2. A frozen 4f shell overstates the lanthanides' contraction. In our r²SCAN tests against measured cells, insulators' volumes were typically 2% too large with Pr or Nd and 1 to 2% too small with Dy to Tm, against 0.5% too large with Y, La or Lu.", "Our PAW files hold the 4f electrons of Nd in the core, as those of a trivalent ion, so its 4f moments and levels are left out unless a method treats that shell by name."]}, "notes": ["Nd is calculated as trivalent, with its 4f electrons held in the core, so their moment and levels are left out.", "Holding 4f in the core can leave false steps in formation energy against La and Lu, which keep it in the valence. We haven't measured them in vdW-DF2. A frozen 4f shell overstates the lanthanides' contraction. In our r²SCAN tests against measured cells, insulators' volumes were typically 2% too large with Pr or Nd and 1 to 2% too small with Dy to Tm, against 0.5% too large with Y, La or Lu."], "values": {"volume_Å3_per_atom": 21.75, "density_g_per_cm3": 13.6, "formation_energy_eV_per_atom": -1.074, "band_gap_eV": 0.0, "magnetic_order_without_4f_moments": "none"}, "structure": {"origin_choice": 2, "cell": {"a": 8.052}, "sites": [["Nd", "8a", 0.125, 0.125, 0.125], ["Pt", "16d", 0.5, 0.5, 0.5]], "relaxed_in": "vdW-DF2", "starting_structure": "a measured one from the Crystallography Open Database", "before_relaxation": {"space_group": "Fd-3m", "origin_choice": 2, "cell": {"a": 7.694}, "sites": [["Nd", "8a", 0.125, 0.125, 0.125], ["Pt", "16d", 0.5, 0.5, 0.5]]}}, "measured": ["Measured at an unlisted temperature: a = 7.694 Å (Compton and Matthias, Acta Crystallographica 12, 651, 1959; COD 2310887). The relaxed volume is 14.6% larger."], "notes_on_the_results": {"notes": ["Relaxed NdPt₂: space group Fd-3m, 6 atoms in the primitive cell, 21.75 Å³ per atom, 13.60 g/cm³", "Neighbours: Nd has 12 Pt at 3.34 Å and 4 Nd at 3.49 Å. Pt has 6 Pt at 2.85 Å and 6 Nd at 3.34 Å [icosahedron].", "Formation energy: −1.074 eV per atom, from double hcp Nd (space group P6_3/mmc) and fcc Pt (space group Fm-3m).", "Magnetism: no moments. No lower state came from starting with parallel spins. Nd's 4f moment is left out, since its 4f electrons are held in the core.", "Band gap (vdW-DF2): none, so it is a metal. The density of states at the Fermi level, averaged over about 0.1 eV, is 0.39 per eV per atom."]}, "run_times": {"this_calculation": ["The learned potential PET-OMat, first guess at the structure, which DFT may not use (6 atoms): 8 s on 4 vCPUs (Intel Xeon).", "VASP, vdW-DF2 single point, 4 runs (6 atoms): from 26 s (6×6×6 k-mesh, light settings) to 45 s (7×7×7 k-mesh) on 16 vCPUs (AMD EPYC), summing to 2.4 min.", "The learned potential PET-OMat, finite-difference Hessian to precondition DFT's relaxation (6 atoms): 8 s on 4 vCPUs (Intel Xeon).", "VASP, vdW-DF2 relaxation (6 atoms, 6×6×6 k-mesh, 3 steps): 92 s on 16 vCPUs (Intel Xeon).", "VASP, vdW-DF2 single point with band energies (6 atoms, 7×7×7 k-mesh, bands at 47 k-points): 58 s on 16 vCPUs (AMD EPYC).", "Together these used 80 vCPU-minutes."]}}